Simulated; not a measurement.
{"formula": "BaAg2O2", "space_group": "I4_1/amd", "property": "point defect", "of": {"defect": "N on O's site"}, "method": {"name": "HSE06 supercell at one k-point, with the atoms held where r²SCAN left them after a search in PBEsol, and corrected for its size", "program": "VASP 6.6.1, with our DFT code for the band gap and the permittivities, and pydefect 0.10.1 for the correction"}, "notes": ["Charges from +1 to −1 were calculated, in a supercell of 50 atoms whose images lie 10.7 Å apart. There, at one mean-value k-point, away from Γ, VASP relaxed nine defect structures with PBEsol, and then, with r²SCAN, the best at each charge that the defect held. A relaxation stops, often at its first step in the second functional, once it is predicted to gain under 4 meV more in the first or 8 meV in the second, and that gain is counted. One that runs out of steps may have up to 50 meV left. The size correction (after Kumagai and Oba) uses a static permittivity of 10.4 to 19.9 by axis.", "Each charge's spin was chosen at a k-point that splits degenerate levels, and in PBEsol unless another came close there, so a higher one may be the true one. Only the nearest neighbours are listed, so longer bonds may be left out.", "The remaining notes are on the crystal's structure and ground state.", "r²SCAN puts Cu's and Ag's filled d levels too high, so such a compound's gap is typically 0.8 to 1.5 eV too narrow, and can close."], "caution": "Some of these results are doubtful; see the notes after them.", "structure": {"origin_choice": 2, "cell": {"a": 5.856, "c": 10.813}, "sites": [["Ag", "8c", 0, 0, 0], ["Ba", "4b", 0, 0.25, 0.375], ["O", "8e", 0, 0.25, 0.1363]], "relaxed_in": "r²SCAN", "starting_structure": "a calculated one from the Materials Project"}, "values": {"host_band_gap_eV": 3.06, "stable_charges": [1, 0, -1], "transition_levels": [{"charges": "+1/0", "above_valence_band_eV": 0.48, "below_conduction_band_eV": 2.58}, {"charges": "0/-1", "above_valence_band_eV": 1.5, "below_conduction_band_eV": 1.56}]}, "ground_state": {"method": "r²SCAN", "program": "our DFT code", "energy_above_hull_meV_per_atom": 17, "magnetic_order": "none"}, "notes_on_the_results": {"notes": ["VASP then ran HSE06 on three of the defect's structures and on the perfect cell, with the atoms held. Those are the states that were stable in r²SCAN or might become so, and the hybrid hasn't tested any other charge. The valence-band top is the perfect cell's highest level, moved by r²SCAN's step from its k-point to the true top, and the gap of 3.1 eV is HSE06's by our DFT code.", "As the Fermi level rises through the gap, the defect's charge goes from +1 to 0, then −1. (+1/0) lies 0.48 eV above the valence-band top and 2.58 eV below the conduction-band bottom. (0/−1) lies 1.50 eV above the valence-band top and 1.56 eV below the conduction-band bottom.", "Counting from the valence-band top, the study from r²SCAN's energies, in the same gap, has (+1/0) at 0.73 eV; (0/−1) at 1.54 eV.", "At a charge of −1, it has 2 Ag at 2.05 Å and 3 Ba at 2.56 to 2.89 Å, where O had 2 Ag at 2.08 Å and 3 Ba at 2.58 to 2.93 Å. At a charge of 0, with one unpaired electron and 78% of the atoms' spin on one N, it has 2 Ag at 2.03 Å and 3 Ba at 2.75 to 3.02 Å, where O had 2 Ag at 2.08 Å and 3 Ba at 2.58 to 2.93 Å. At a charge of +1, with two unpaired electrons and 54% of the atoms' spin on one N, it has 2 Ag at 2.02 Å and 2 Ba at 2.79 to 3.09 Å, where O had 2 Ag at 2.08 Å and 3 Ba at 2.58 to 2.93 Å (of which 1 Ba is now 3.13 Å away).", "HSE06 often makes so wide a gap too narrow, by a few tenths of an eV or, in the widest, by over 2 eV, so levels may lie further from one edge or both than is given, and one just inside the true gap may be missed."], "on_the_method": {"known_error": "Only two deep acceptors' levels were checked, which were 0.06 and 0.13 eV deeper than measured."}}, "run_times": {"this_property": ["Our DFT code, r²SCAN single point (10 atoms, 75 k-points): 5 s on 4 vCPUs (Intel Xeon Platinum 8488C).", "Our DFT code, HSE06 single point (10 atoms, 75 k-points): 20 s on 16 vCPUs (AMD EPYC).", "Our DFT code, r²SCAN single point with band energies (10 atoms, 5×5×5 k-mesh, bands at 4 k-points): 8 s on 4 vCPUs (AMD EPYC).", "Our DFT code, r²SCAN DFPT Γ-point phonons, permittivity and Born charges with their ground state (10 atoms, 75 k-points, further k-points of its own for the field's response): 18 s on 16 vCPUs (AMD EPYC).", "pydefect, finite-size charge corrections, 11 runs: 2 to 3 s each on 4 vCPUs, summing to 26 s.", "Its runs, timed or not, include those on the perfect crystal, and the semilocal search for the defect's structures."]}}